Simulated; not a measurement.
{"formula": "Zn3(PO4)2", "space_group": "P2_1/c", "property": "orbital make-up of the electronic states", "method": {"name": "r²SCAN, with Löwdin's projections of the states", "program": "our DFT code", "known_error": "In our tests on 61 crystals, our DFT code and VASP agreed within 0.05 eV on a centre and 1 point on a share nine times in ten, but another choice of orbitals often changes a share by 10 to 60% of itself, and typically moves a centre by 0.1 eV, or by 0.3 for an early metal's d and 0.7 for a metal's p."}, "notes": ["Our DFT code projects the states on free atoms' orbitals, made orthogonal by Löwdin's method, and our own script averages over energy, so counts and shares are approximate.", "A shell's centre is the mean energy of the middle 80% of its filled states, over all its element's atoms, and its marks are the means around their 10% and 90% points. Its count includes its share of the bonds, so a formally empty shell has one too.", "What a shell has below the lowest energy that is counted, as in the 2s bands of N, O and F, is left out, so its count can be short.", "In our tests against measurement (in arXiv:1505.05245 and arXiv:2007.11150), r²SCAN put the d states of Zn and Cd 1.6 to 3.2 eV too high.", "Energies are from the valence-band top, and states are counted down to −12 eV, or −17 for Zn 3d. A shell may have gaps between its marks, so its centre is a mean and needn't be a level. Weight in a distant band can pull a mark far out, and the centre too.", "The shares of the highest filled and the lowest empty state are means over any states that are degenerate with them. Those within 0.3 eV can differ, since a flatter band nearby can outweigh that state.", "The remaining notes are on the crystal's structure and ground state.", "A crystal with this formula and space group has been made, but this one began from another, predicted structure, and needn't have the same arrangement of atoms.", "The gap in r²SCAN is typically 20 to 30% too narrow, by our tests."], "caution": "Some of these results are doubtful; see the notes after them.", "structure": {"cell": {"a": 4.886, "b": 9.214, "c": 8.071, "beta": 126.95}, "sites": [["Zn", "2a", 0, 0, 0], ["Zn", "4e", 0.1515, 0.1295, 0.6592], ["P", "4e", 0.3402, 0.6837, 0.3392], ["O", "4e", 0.0858, 0.5867, 0.1517], ["O", "4e", 0.2113, 0.6594, 0.8032], ["O", "4e", 0.3114, 0.1786, 0.126], ["O", "4e", 0.381, 0.6213, 0.5314]], "relaxed_in": "r²SCAN", "starting_structure": "a calculated one from the Alexandria database"}, "values": {"filled_shells": {"Zn 3d": {"electrons_per_atom": 10.0, "centre_eV": -4.47, "lower_mark_eV": -5.8, "upper_mark_eV": -2.5}, "P 3p": {"electrons_per_atom": 1.0, "centre_eV": -5.64, "lower_mark_eV": -7.0, "upper_mark_eV": -2.7}, "O 2p": {"electrons_per_atom": 5.2, "centre_eV": -3.45, "lower_mark_eV": -7.1, "upper_mark_eV": -0.9}}, "shares_within_0.3_eV_of_the_valence_band_top_percent": {"O 2p": 80, "Zn 3d": 19, "the rest": 1}, "shares_within_0.3_eV_of_the_conduction_band_bottom_percent": {"O 2p": 3, "the rest": 96}, "shares_of_the_highest_filled_state_percent": {"O 2p": 80, "Zn 3d": 19, "the rest": 1}, "shares_of_the_lowest_empty_state_percent": {"O 2p": 1, "the rest": 98}}, "ground_state": {"method": "r²SCAN", "program": "our DFT code", "energy_above_hull_meV_per_atom": 8, "magnetic_order": "none"}, "notes_on_the_results": {"notes": ["The rest of the states lies in shells that aren't named, such as most elements' outer s, or in no orbital, as between the atoms. At the conduction-band bottom it is so large that the named shells are a poor description. Most metals' empty p shells aren't projected on, so their neighbours' counts and shares take in part of that weight.", "The remaining notes are on the crystal's structure and ground state.", "The crystal lies 8 meV per atom above another structure of this formula, a measured one (COD 1534346) in space group C2/c."]}, "run_times": {"this_property": ["Our DFT code, r²SCAN single point with density of states (26 atoms, 60 k-points, 648-point k-mesh for the density of states): 93 s on 16 vCPUs (Intel Xeon)."]}}